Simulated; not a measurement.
{"formula": "Y2Ta4Al3C3", "space_group": "C2/c", "property": "Bader charges", "method": {"name": "r²SCAN, with Bader's analysis of the density", "program": "our DFT code", "known_error": "In our tests on over 100 crystals, our DFT code's and VASP's mean charges of an element differed by 0.01 e in the median, and by about 0.3 e at most, in perchlorates, where our DFT code's match a calculation with all the electrons."}, "notes": ["Sites are numbered by element in the order of the structure's list, and are given only where an element's atoms differ by 0.05 e or more.", "A Bader charge is not an oxidation state: in a salt it's usually smaller, and in an alloy it also counts how the atoms share the space.", "Our own script averages the atoms' charges, and gives any maximum of the density on a bond between two like atoms of a non-metal or metalloid to those atoms.", "Electrons between the atoms, as in an electride, count as an atom's unless the density has a maximum there.", "The values leave out spin–orbit coupling."], "caution": "The crystal's structure or ground state is in some doubt; see the notes after the results.", "structure": {"cell": {"a": 9.733, "b": 5.607, "c": 14.44, "beta": 103.37}, "sites": [["Y", "8f", 0.0406, 0.0803, 0.8846], ["Ta", "8f", 0.1106, 0.4042, 0.0791], ["Ta", "8f", 0.2295, 0.4222, 0.4209], ["Al", "4e", 0, 0.425, 0.25], ["Al", "8f", 0.2463, 0.1599, 0.2518], ["C", "4c", 0.25, 0.25, 0], ["C", "8f", 0.0868, 0.2611, 0.4998]], "relaxed_in": "r²SCAN", "starting_structure": "a calculated one from the Open Quantum Materials Database"}, "values": {"mean_charges_e": {"Y": 1.63, "Ta": 1.11, "Al": -0.57, "C": -1.99}, "charges_of_unlike_sites_e": {"C1": -2.02, "C2": -1.97}, "mean_basin_volumes_Å3": {"Y": 14.8, "Ta": 15.6, "Al": 20.5, "C": 12.7}}, "ground_state": {"method": "r²SCAN", "program": "our DFT code", "energy_above_hull_meV_per_atom": 0, "magnetic_order": "ferromagnetic", "kind_of_order_is_decided_in_this_method": false}, "notes_on_the_results": {"notes": ["The remaining notes are on the crystal's structure and ground state.", "The magnetic order is undecided, since a rougher run with opposed spins, which are slight within the atomic spheres, ended near or below parallel spins and wasn't followed up. DFT often gives a metal weak moments that the real one lacks, so this one's may not be real."]}, "run_times": {"this_property": ["Our DFT code, r²SCAN single point with Bader charges (24 atoms, 243 k-points, spin-polarised): 1.8 min on 16 vCPUs (AMD EPYC)."]}}